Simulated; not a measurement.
{"formula": "LiTl2Rh3F12", "space_group": "R-3m", "property": "band gap", "method": {"name": "HSE06, without phonons or spin–orbit coupling, but for the values that name the coupling", "program": "dft", "known_error": "In our tests on 13 compounds of Ru, Rh or Os without moments, to which it gave under 2.3 eV, HSE06's gap was always wider than the measured one, by 0.35 eV on average."}, "notes": ["If this gap lies between the filled and the empty d levels of Rh, excitations within that shell can absorb light far below it.", "The change that spin–orbit coupling makes to the gap is from HSE06 made self-consistent with it.", "In our tests on five halides of Tl or Pb, HSE06's gap with the coupling was 0.4 to 1.0 eV narrower than the measured one.", "Coordinates of k are in the reciprocal axes of the conventional cell."], "values": {"band_gap_eV": 3.46, "gap_type": "direct", "valence_top_at": "zone-boundary point k = (0, 0, 1.5)", "conduction_bottom_at": "zone-boundary point k = (0, 0, 1.5)", "least_direct_gap_eV": 3.46, "band_gap_with_spin_orbit_eV": 3.36, "least_direct_gap_with_spin_orbit_eV": 3.36}, "structure": {"cell": {"a": 7.2, "c": 18.019}, "sites": [["Li", "3a", 0, 0, 0], ["Tl", "6c", 0, 0, 0.3493], ["Rh", "9d", 0.5, 0, 0.5], ["F", "18h", 0.1366, 0.8634, 0.1938], ["F", "18h", 0.1361, 0.8639, 0.9401]], "relaxed_in": "r²SCAN", "starting_structure": "a calculated one from the Alexandria database"}, "ground_state": {"method": "r²SCAN", "program": "dft", "energy_above_hull_meV_per_atom": 18, "band_gap_eV": 1.67, "band_gap_with_spin_orbit_eV": 1.59, "magnetic_order": "none"}, "notes_on_the_results": {"notes": ["The conduction bands are as low at Γ, to within 0.01 eV."]}, "run_times": {"this_property": ["HSE06 single point with band energies, 2 runs (18 atoms): 11 s (16 k-points, bands at 1 k-point) and 48 s (50 k-points, bands at 2 k-points) on 16 vCPUs (Intel Xeon).", "HSE06+SOC single point with band energies (18 atoms, 16 k-points, bands at 1 k-point): 1.8 min on 16 vCPUs (Intel Xeon).", "Together these used 44 vCPU-minutes."]}}